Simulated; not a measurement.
{"formula": "Na2MnAuBr6", "space_group": "P1", "property": "relaxed structure and formation energy", "method": {"name": "r²SCAN+U+rVV10 (U = 1.7 eV on Mn)", "program": "dft", "known_error": "On oxides and halides with a U in our tests, it missed measured formation enthalpies by 0.03 eV per atom and volumes by 2% on average. Its competing phases and elements may have used any of our builds. Put on one zero, their energies agreed within 0.13 meV per atom in nine of ten, but about one magnetic run in fifty ended in another state."}, "notes": ["A learned potential took the relaxation's first steps, and DFT finished it. No distortion of lower symmetry was looked for, except any that an order of spins or orbitals brings, so the crystal may be unstable against one.", "The values with spin–orbit coupling rest on a further run, with no atom moved and the spins started along c. All the others leave it out.", "The hull is built from a list of measured and predicted phases of these elements, in the same method. Most of those were relaxed by a learned potential and then loosely by DFT, which in a few left the potential's cell as it was.", "The energies of the metals with a U, and of O₂, F₂ and Cl₂, each have a shift that is fitted to measured formation enthalpies.", "A label such as Na1 counts that element's sites, in the structure's order.", "The formation energy is relative to bcc Na, Mn's fitted energy, fcc Au and solid Br₂.", "Our list of phases has no other structure of this formula, so none was compared.", "In our tests on five chlorides and bromides, the gap in r²SCAN with a U was up to 1.5 eV too narrow.", "r²SCAN+U+rVV10 can choose the wrong magnetic order, or give one to a crystal that really has none."], "caution": "Some of these results are doubtful; see the notes after them.", "structure": {"cell": {"a": 7.082, "b": 6.935, "c": 7.221, "alpha": 65.2, "beta": 63.85, "gamma": 65.12}, "sites": [["Na", "1a", 0, 0, 0], ["Na", "1a", 0.4255, 0.4837, 0.5896], ["Mn", "1a", 0.6549, 0.6854, 0.9433], ["Au", "1a", 0.2316, 0.1313, 0.2422], ["Br", "1a", 0.3172, 0.5576, 0.191], ["Br", "1a", 0.4206, 0.0392, 0.7316], ["Br", "1a", 0.5938, 0.8704, 0.2356], ["Br", "1a", 0.7771, 0.4243, 0.7296], ["Br", "1a", 0.854, 0.306, 0.2478], ["Br", "1a", 1.0007, 0.7973, 0.7222]], "relaxed_in": "r²SCAN+U+rVV10 (U = 1.7 eV on Mn)", "before_relaxation": {"source": "a calculated one from the Alexandria database", "space_group": "P1", "cell": {"a": 7.172, "b": 7.312, "c": 7.516, "alpha": 67.23, "beta": 65.87, "gamma": 63.99}, "sites": [["Na", "1a", 0, 0, 0], ["Na", "1a", 0.4344, 0.439, 0.5948], ["Mn", "1a", 0.6515, 0.6724, 0.9584], ["Au", "1a", 0.2421, 0.0739, 0.2629], ["Br", "1a", 0.339, 0.5625, 0.1874], ["Br", "1a", 0.4275, 0.0079, 0.7481], ["Br", "1a", 0.6151, 0.8344, 0.2329], ["Br", "1a", 0.7602, 0.4226, 0.7616], ["Br", "1a", 0.865, 0.2673, 0.2765], ["Br", "1a", 0.9966, 0.739, 0.7783]]}}, "values": {"formation_energy_eV_per_atom": -1.032, "energy_above_hull_meV_per_atom": 123, "band_gap_eV": 0.08, "gap_is_direct": false, "least_direct_gap_eV": 0.16, "density_g_per_cm3": 4.67, "volume_Å3_per_atom": 27.66, "magnetic_order": "ferromagnetic", "kind_of_order_is_decided_in_this_method": true, "net_moment_μB_per_formula_unit": 4.0, "formation_energy_with_spin_orbit_eV_per_atom": -1.024, "band_gap_with_spin_orbit_eV": 0.0, "dimensions_of_bonding": 3, "is_polar": true, "nearest_neighbours_Å": {"Au–Br": 2.42, "Mn–Br": 2.5, "Na–Br": 2.8}, "neighbours": {"Na1": "6 Br at 2.80 to 3.12 Å [NaBr₆ octahedron, uneven bonds, angles 76 to 109°]", "Na2": "6 Br at 2.82 to 3.10 Å [NaBr₆ octahedron, angles 70 to 120°]", "Mn": "6 Br at 2.50 to 2.92 Å [MnBr₆ octahedron, uneven bonds, angles 78 to 101°]", "Au": "4 Br (2 at 2.42 to 2.43 and 2 at 3.10 to 3.39 Å, the nearest two 164° apart) [AuBr₄, with angles of 82 to 164°; 1 more Br at 3.56 Å]", "Br1 and Br6": "1 Mn at 2.50 to 2.53 Å, 2 Na at 2.89 to 3.12 Å and 1 Au at 3.10 to 3.39 Å", "Br2 and Br4": "1 Mn at 2.50 to 2.60 Å and 2 Na at 2.80 to 2.99 Å", "Br3 and Br5": "1 Au at 2.42 to 2.43 Å, 1 Mn at 2.70 to 2.92 Å and 2 Na at 2.91 to 3.10 Å"}, "shortest_distances_of_other_pairs_Å": {"Na–Au": 3.42, "Mn–Au": 3.91}, "lowest_mixture_of_other_formulas": [{"formula": "NaAuBr4", "space_group": "P2_1/c", "share_of_atoms": 0.4, "formation_energy_eV_per_atom": -0.743, "structure_is_from": "OQMD"}, {"formula": "MnBr2", "space_group": "P-3m1", "share_of_atoms": 0.3, "formation_energy_eV_per_atom": -1.259, "structure_is_from": "the Materials Project"}, {"formula": "NaBr", "space_group": "Fm-3m", "share_of_atoms": 0.267, "formation_energy_eV_per_atom": -1.8, "structure_is_from": "the Materials Project"}, {"formula": "Au", "share_of_atoms": 0.033}], "energy_above_that_mixture_meV_per_atom": 123}, "notes_on_the_results": {"notes": ["The crystal's relaxation moved far from the starting structure.", "Through its 6 Br, Na1 shares edges with 3 Mn, and corners with 6 Na (Na–Br–Na 111 to 140°) and 4 Au. Through its 6 Br, Na2 shares a face with 1 Mn, an edge with 1 Au, and corners with 6 Na (Na–Br–Na 111 to 140°), 3 Mn and 2 Au. Through its 6 Br, Mn shares a face with 1 Na, edges with 3 Na, and corners with 3 Na and 4 Au. Through its 4 Br, Au shares an edge with 1 Na, and corners with 6 Na and 4 Mn.", "Occupations of the d shells' natural orbitals, out of 1 for each spin, with U = 1.7 eV on Mn: Mn, majority 1.00 × 3, 0.99, 0.81 and minority 0.18, 0.12, 0.05, 0.04 × 2.", "The electrons with a U may settle in several states, and this is the lowest that a search found in this cell.", "The band gap is indirect, from the zone-boundary point k = (0.5, 0.5, 0.5) to a point near k = (0.37, 0.15, −0.16). Both edges of the gap belong to the majority spin. The least direct gap within one spin lies at the zone-boundary point k = (0, 0.5, 0). Here k is in the reciprocal axes of the conventional cell.", "With spin–orbit coupling any gap is at most 0.05 eV."]}, "run_times": {"relaxation_and_ground_state": ["The learned potential PET-OMat, first guess at the structure, which DFT may not use (10 atoms): 11 s on 4 vCPUs (Intel Xeon).", "r²SCAN+U+rVV10 single point, 25 runs (spin-polarised): from 8 s (10 atoms, 36 k-points) to 97 s (20 atoms, 96 k-points) on 16 vCPUs, summing to 12 min.", "r²SCAN+U+rVV10 single point, 2 runs (10 atoms, 3×3×3 k-mesh, spin-polarised, light settings): 25 to 28 s each on 4 vCPUs (Intel Xeon).", "r²SCAN+U+rVV10 search for the lowest filling of the orbitals, 2 runs (10 atoms, spin-polarised, light settings): 36 s (12 k-points) and 49 s (8 k-points) on 4 vCPUs (Intel Xeon).", "r²SCAN+U+rVV10 relaxation, 2 runs (10 atoms, spin-polarised): 34 s (80 k-points, 2 steps) and 64 s (4×4×4 k-mesh, 10 steps) on 16 vCPUs (Intel Xeon).", "r²SCAN+U+rVV10 single point with band energies, 4 runs (10 atoms, spin-polarised): from 16 s (48 k-points, bands at 17 k-points) to 2.0 min (192 k-points, bands at 246 k-points) on 16 vCPUs, summing to 3.7 min.", "r²SCAN+U+rVV10+SOC single point with band energies (10 atoms, 48 k-points, bands at 17 k-points): 23 s on 16 vCPUs (Intel Xeon).", "Together these used 4.9 vCPU-hours."]}}